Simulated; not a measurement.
{"formula": "Y5Co2Au2", "space_group": "P-1", "property": "orbital make-up of the electronic states", "method": {"name": "r²SCAN, with Löwdin's projections of the states", "program": "our DFT code", "known_error": "In our tests on 61 crystals, our DFT code and VASP agreed within 0.05 eV on a centre and 1 point on a share nine times in ten, but another choice of orbitals often changes a share by 10 to 60% of itself, and typically moves a centre by 0.1 eV, or by 0.3 for an early metal's d and 0.7 for a metal's p."}, "notes": ["Our DFT code projects the states on free atoms' orbitals, made orthogonal by Löwdin's method, and our own script averages over energy, so counts and shares are approximate.", "A shell's centre is the mean energy of the middle 80% of its filled states, over all its element's atoms, and its marks are the means around their 10% and 90% points. Its count includes its share of the bonds, so a formally empty shell has one too.", "Energies are from the Fermi level, and states are counted down to −12 eV, or −17 for Y 4d. A shell may have gaps between its marks, so its centre is a mean and needn't be a level. Weight in a distant band can pull a mark far out, and the centre too.", "Densities of states are of both spins, and are converged to about 5%, except beside narrow peaks and in dips. Those at the Fermi level are averaged over about 0.1 eV, so beside a steep edge they take in its tail.", "The rest of the states lies in shells that aren't named, such as most elements' outer s, or in no orbital, as between the atoms. Most metals' empty p shells aren't projected on, so their neighbours' counts and shares take in part of that weight.", "The d shell of Y is wide enough to take in part of the neighbours' states, so its weight in the filled states and at the Fermi level can be too high.", "These states are calculated without spin–orbit coupling, which would split Au 5d.", "The remaining notes are on the crystal's structure and ground state.", "r²SCAN puts the magnetic metals Cr, Fe and Co too low in energy beside many of their compounds, so one that has been made can seem unstable, most of all where that element is among its competing phases.", "r²SCAN can give a metal moments that are too large, or that the real one lacks, and can choose the wrong order."], "caution": "The crystal's structure or ground state is in some doubt; see the notes after the results.", "values": {"filled_shells": {"Y 4d": {"electrons_per_atom": 2.1, "centre_eV": -1.83, "lower_mark_eV": -4.8, "upper_mark_eV": -0.3}, "Co 3d": {"electrons_per_atom": 7.9, "centre_eV": -1.84, "lower_mark_eV": -3.1, "upper_mark_eV": -0.6}, "Au 5d": {"electrons_per_atom": 9.6, "centre_eV": -5.1, "lower_mark_eV": -5.5, "upper_mark_eV": -4.5}}, "states_at_the_fermi_level_per_eV_per_atom": 0.8, "mean_states_per_eV_per_atom_in_ranges_from_the_fermi_level": {"−1.5 to 0 eV": 0.92, "−0.3 to 0 eV": 0.82, "0 to 0.3 eV": 0.75, "0 to 1.5 eV": 0.99}, "shares_at_the_fermi_level_percent": {"Y 4d": 57, "Co 3d": 18, "Au 5d": 2, "the rest": 23}, "states_at_the_fermi_level_per_eV_per_atom_of_its_element": {"Y 4d": 0.82, "Co 3d": 0.66, "Au 5d": 0.058}}, "structure": {"cell": {"a": 7.215, "b": 7.311, "c": 8.527, "alpha": 89.75, "beta": 67.98, "gamma": 89.09}, "sites": [["Y", "1a", 0, 0, 0], ["Y", "1e", 0.5, 0.5, 0], ["Y", "2i", 0.0547, 0.6782, 0.2803], ["Y", "2i", 0.2141, 0.1818, 0.253], ["Y", "2i", 0.2862, 0.677, 0.7483], ["Y", "2i", 0.4421, 0.1754, 0.7204], ["Co", "2i", 0.1068, 0.3927, 0.9978], ["Co", "2i", 0.3959, 0.8936, 0.9962], ["Au", "2i", 0.1793, 0.9815, 0.5702], ["Au", "2i", 0.3177, 0.4874, 0.4286]], "relaxed_in": "r²SCAN", "starting_structure": "a calculated one from the Alexandria database"}, "ground_state": {"method": "r²SCAN", "program": "our DFT code", "energy_above_hull_meV_per_atom": 94, "magnetic_order": "antiferromagnetic"}, "notes_on_the_results": {"notes": ["Within 1.5 eV of the Fermi level the density of states, per eV and atom and averaged over about 0.1 eV, is highest (1.31) at +1.10 eV. Within 1.5 eV of the Fermi level it is lowest (0.65) at +0.45 eV.", "The remaining notes are on the crystal's structure and ground state.", "The crystal's relaxation began in space group Cmce with 18 atoms in the primitive cell, and didn't keep that symmetry.", "Against the structure on which the magnetic orders were first compared, the lowest one's relaxation strains the crystal by up to 3.1% and shifts atoms by up to 0.29 Å."]}, "run_times": {"this_property": ["Our DFT code, r²SCAN single point with density of states (36 atoms, 80 k-points, 441-point k-mesh for the density of states, spin-polarised): 21 min on 16 vCPUs (AMD EPYC)."]}}